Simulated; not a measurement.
{"formula": "BiSnF5", "space_group": "Cm", "property": "effective masses", "method": {"name": "r²SCAN without spin–orbit coupling or phonons, as the bare bands' conductivity masses, averaged over each edge's carriers at 300 K", "program": "The DFT code and BoltzTraP2 26.3.1", "known_error": "Without spin–orbit coupling, masses in compounds of Tl, Pb, Bi, Po or At can be far off, and in our tests on two lead chalcogenides were about four times the measured ones or more."}, "notes": ["A carrier's mass is the harmonic mean over directions.", "The distance to the next band is the least at one k-point, among the states within 0.1 eV of the edge.", "Spin–orbit coupling on its heavy atoms can change the masses markedly.", "Coordinates of k are in the reciprocal axes of the conventional cell.", "The remaining notes are on the crystal's structure and ground state.", "Without spin–orbit coupling, the gap in r²SCAN of a compound of Pb, Bi or Po can be far wider than the real one, as it is in PbTe and Bi₂Te₃.", "With spin–orbit coupling a gap in r²SCAN is usually too narrow, so it needn't be nearer the real one than the gap without."], "values": {"electron_mass_mₑ": 1.1, "electron_masses_by_direction_mₑ": {"along b": 0.72, "at 7° from a": 0.83, "at 7° from the normal to the ab plane": 4.2}, "electron_density_of_states_mass_mₑ": 1.4, "effective_density_of_conduction_states_at_300_K_per_cm3": 4.3e+19, "conduction_bottom_at": "zone-boundary point k = (1, 0, 0)", "distance_to_the_next_conduction_band_eV": 0.18, "hole_mass_mₑ": 2.7, "hole_masses_by_direction_mₑ": {"at 2° from a": 1.2, "along b": 4.5, "at 2° from the normal to the ab plane": 14}, "hole_density_of_states_mass_mₑ": 5.5, "effective_density_of_valence_states_at_300_K_per_cm3": 3.3e+20, "valence_top_at": "near k = (1, 0.28, 0)", "distance_to_the_next_valence_band_eV": 1.8}, "structure": {"cell": {"a": 7.909, "b": 3.826, "c": 7.828, "beta": 113.34}, "sites": [["Bi", "2a", 0, 0, 0], ["Sn", "2a", 0.3661, 0, 0.4793], ["F", "2a", 0.0601, 0, 0.3062], ["F", "2a", 0.2724, 0, 0.9838], ["F", "2a", 0.4879, 0, 0.7815], ["F", "2a", 0.6512, 0, 0.1352], ["F", "2a", 0.7818, 0, 0.5717]], "relaxed_in": "r²SCAN", "starting_structure": "a calculated one from the Alexandria database"}, "ground_state": {"method": "r²SCAN", "program": "dft", "energy_above_hull_meV_per_atom": 67, "magnetic_order": "none"}, "run_times": {"this_property": ["r²SCAN single point with band energies, 3 runs (7 atoms, 100 k-points): from 7 s (bands at 1 k-point) to 20 s (bands at 254 k-points) on 4 vCPUs (AMD EPYC), summing to 45 s.", "r²SCAN single point with band energies, 3 runs (7 atoms, 100 k-points): from 7 s to 11 s (both of those: bands at 320 k-points) on 16 vCPUs (AMD EPYC), summing to 27 s.", "BoltzTraP2, band interpolation and Boltzmann transport (7 atoms, 3 bands, 653 irreducible k-points): 11 s on 4 vCPUs (AMD EPYC).", "Together these used 11 vCPU-minutes."]}}